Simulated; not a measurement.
{"material": "amorphous B₅₈Al₄₂ oxide", "family": "silicate glasses and oxynitrides", "design": {"base": "B", "second": "Al", "second_percent": 42, "third": null, "third_percent": 0, "fourth": null, "fourth_percent": 0, "nitrogen": 0}, "nominal_atomic_percent": {"Al": 16.8, "B": 23.2, "O": 60.0}, "method": "One cell of this glass, which learned potentials quenched from the melt and DFT then relaxed. One cell's values scatter about the glass's. Springs kept the hot anions from pairing. So fast a quench leaves more disorder than a real glass has, and the composition may really crystallise or unmix. VASP then calculated the cells in r²SCAN+rVV10 at one k-point, without spin. A cell counts as relaxed if no force is over 0.15 eV/Å. A learned potential proposes how the ions follow a strain or a field, and directions in which it slides are pinned. That can leave one cell's modulus a fifth too high. The moduli are Voigt's averages, an upper bound. Neighbours are counted within 1.32 times the cation's usual distance to its three nearest anions, and their means are over the cations. The mean bond length averages each kind of bond's median. The formation energy is from the elements' crystals and molecules, whose runs had their own cutoff and k-meshes, with no correction. The electrons' responses are plain r²SCAN's. The spectrum is of independent electrons on a finer mesh, with the empty bands raised by HSE06's shift. Tauc's line is fitted where α is 30,000 to 200,000 per cm, and no gap is given where it ends well below the cells' lowest transitions. The index is at 633 nm, from ε∞ in a finite field, with that spectrum's dispersion.", "check_against_measurements": {"summary": "Against measurements on dense films and bulk glasses of oxides and oxynitrides, this method's mean error, and its root-mean-square error in a change, were: density 1% low and 5% (45 cases); Young's modulus 18% low and 21% (29 cases); index 1% high and 3% (34 cases); dielectric constant κ 3% low and 37% (76 cases); Tauc gap 13% low and 23% (31 cases, and 1 with no value). Over amorphous materials of all sorts, they were 1% high and 2% for 50 bond lengths, and 1% high and 13% for 53 coordination numbers. No formation energy or thermal conductivity was compared.", "properties": {"density": {"bar": "met", "least_change_taken_as_resolved": "12%"}, "Young's modulus": {"bar": "missed, with an error in a change of 21% (23% among films), against a bar of 11% and 64% for predicting no change", "least_change_taken_as_resolved": "26%"}, "refractive index": {"bar": "missed, with an error in a change of 4.1% among films, against a bar of 3.5% and 19% for predicting no change", "least_change_taken_as_resolved": "7%"}, "dielectric constant κ": {"bar": "missed, with an error in a change of 37% (45% among films), against a bar of 15% and 90% for predicting no change", "least_change_taken_as_resolved": "57%"}, "Tauc gap": {"bar": "missed, with an error in a change of 23%, against a bar of 9% and 39% for predicting no change", "least_change_taken_as_resolved": "26%"}, "mean bond length": {"bar": "missed, with an error in a change of 2.7% among films, against a bar of 2% and 22% for predicting no change", "least_change_taken_as_resolved": "4%"}, "mean coordination number": {"bar": "missed, with an error in a change of 13% (15% among films), against a bar of 10% and 69% for predicting no change", "least_change_taken_as_resolved": "17%"}}}, "atoms_in_the_cell": {"Al": 17, "B": 23, "O": 60}, "density_g_per_cm3": 2.397, "youngs_modulus_gpa": 75.904, "mean_coordination": 3.65, "mean_bond_length_angstrom": 1.593, "formation_energy_ev_per_atom": -2.787, "static_dielectric_constant": 5.43, "refractive_index": 1.554, "tauc_gap_ev": 6.981, "bulk_modulus_gpa": 53.019, "shear_modulus_gpa": 30.087, "electronic_dielectric_constant": 2.384, "hse06_gap_between_levels_at_gamma_ev": 6.323, "failures": [], "structure_from_the_learned_potential": {"cubic_cell_side_angstrom": 10.497, "positions_angstrom": {"Al": [[1.174, 2.832, 4.971], [3.951, 4.479, 9.149], [9.729, 2.531, 0.942], [4.013, 0.417, 10.052], [8.895, 9.698, 8.203], [7.335, 2.245, 5.433], [0.018, 8.628, 2.964], [5.65, 4.339, 3.999], [2.195, 4.06, 2.234], [5.439, 2.064, 7.87], [4.23, 1.625, 5.106], [6.627, 6.104, 9.423], [1.637, 6.821, 0.936], [7.215, 4.376, 1.692], [4.52, 5.804, 1.142], [8.055, 3.686, 7.572], [7.026, 1.061, 0.001]], "B": [[6.522, 6.846, 5.257], [3.975, 1.611, 2.49], [7.49, 8.897, 5.919], [2.286, 9.558, 1.828], [0.338, 2.956, 7.587], [6.532, 8.923, 9.59], [9.251, 6.358, 3.556], [10.211, 4.812, 1.166], [2.018, 6.522, 8.788], [0.663, 8.221, 7.68], [5.138, 8.652, 5.845], [7.99, 4.663, 4.636], [9.551, 1.768, 9.168], [1.505, 1.881, 9.445], [8.058, 9.519, 1.633], [4.019, 10.185, 7.256], [7.743, 7.002, 1.459], [4.495, 8.677, 0.779], [5.055, 2.732, 0.683], [2.997, 4.092, 4.638], [1.317, 0.324, 3.881], [1.275, 9.759, 5.575], [9.456, 1.53, 3.647]], "O": [[2.166, 7.313, 9.9], [9.247, 9.504, 2.277], [8.457, 9.51, 6.549], [3.394, 9.612, 0.964], [2.435, 5.231, 8.765], [7.301, 0.098, 1.419], [5.681, 2.67, 4.891], [4.027, 4.851, 4.438], [1.509, 8.408, 1.888], [8.176, 6.542, 2.673], [1.454, 2.421, 8.176], [7.098, 2.147, 7.246], [5.529, 1.325, 9.484], [6.677, 5.535, 4.914], [9.165, 5.351, 4.436], [4.131, 3.616, 0.258], [4.601, 1.453, 1.223], [6.234, 9.483, 5.808], [0.045, 6.077, 0.967], [7.636, 7.613, 5.406], [8.596, 1.355, 4.643], [7.614, 8.288, 1.083], [1.08, 9.189, 6.722], [4.65, 3.55, 7.921], [9.634, 3.102, 8.323], [7.427, 9.955, 9.341], [2.768, 5.594, 1.591], [9.252, 1.799, 2.384], [0.275, 3.291, 6.307], [5.547, 4.93, 2.282], [10.379, 7.055, 3.524], [9.633, 0.73, 8.327], [3.686, 10.073, 8.515], [3.982, 9.114, 6.372], [7.26, 6.003, 0.635], [2.121, 0.301, 5.134], [4.308, 0.849, 3.539], [7.402, 4.945, 8.466], [0.646, 3.781, 1.428], [3.158, 2.691, 2.607], [8.089, 3.822, 5.792], [6.427, 2.913, 0.842], [2.559, 1.397, 10.046], [1.724, 4.275, 4.013], [2.937, 2.867, 5.344], [1.894, 0.12, 2.584], [0.261, 1.889, 10.112], [0.454, 1.537, 3.984], [7.45, 3.909, 3.482], [10.118, 8.469, 8.479], [0.533, 9.612, 4.345], [4.951, 5.782, 9.885], [1.408, 7.077, 7.682], [4.518, 0.935, 6.738], [6.671, 7.772, 8.94], [4.589, 7.557, 1.439], [8.968, 4.196, 1.091], [5.262, 7.343, 5.45], [5.345, 9.29, 10.365], [8.517, 1.938, 10.148]]}}, "structure_relaxed_by_dft": {"cubic_cell_side_angstrom": 10.493, "positions_angstrom": {"Al": [[1.153, 2.877, 4.961], [3.949, 4.48, 9.14], [9.725, 2.528, 0.936], [4.02, 0.401, 10.057], [8.883, 9.705, 8.198], [7.311, 2.218, 5.429], [0.025, 8.631, 2.983], [5.645, 4.32, 3.987], [2.198, 4.047, 2.205], [5.429, 2.065, 7.865], [4.197, 1.606, 5.103], [6.625, 6.098, 9.422], [1.634, 6.828, 0.955], [7.208, 4.366, 1.683], [4.518, 5.815, 1.149], [8.051, 3.681, 7.562], [7.025, 1.066, 10.489]], "B": [[6.522, 6.827, 5.243], [3.979, 1.602, 2.481], [7.488, 8.891, 5.911], [2.283, 9.562, 1.832], [0.355, 2.988, 7.596], [6.524, 8.929, 9.587], [9.254, 6.352, 3.57], [10.204, 4.815, 1.161], [2.017, 6.529, 8.798], [0.659, 8.236, 7.691], [5.129, 8.641, 5.828], [7.987, 4.639, 4.626], [9.544, 1.777, 9.154], [1.511, 1.872, 9.454], [8.062, 9.527, 1.639], [4.017, 10.172, 7.258], [7.743, 7.001, 1.467], [4.498, 8.672, 0.789], [5.051, 2.723, 0.66], [3.002, 4.099, 4.614], [1.323, 0.339, 3.888], [1.296, 9.767, 5.588], [9.445, 1.52, 3.648]], "O": [[2.167, 7.323, 9.916], [9.257, 9.504, 2.28], [8.449, 9.514, 6.545], [3.394, 9.605, 0.974], [2.433, 5.233, 8.781], [7.304, 0.113, 1.421], [5.658, 2.657, 4.885], [4.037, 4.855, 4.435], [1.511, 8.407, 1.908], [8.182, 6.539, 2.678], [1.467, 2.44, 8.19], [7.086, 2.142, 7.244], [5.522, 1.325, 9.475], [6.679, 5.514, 4.907], [9.171, 5.319, 4.425], [4.116, 3.591, 0.226], [4.609, 1.439, 1.215], [6.226, 9.478, 5.792], [0.043, 6.085, 0.98], [7.636, 7.6, 5.405], [8.572, 1.334, 4.632], [7.606, 8.292, 1.097], [1.084, 9.21, 6.738], [4.653, 3.558, 7.907], [9.631, 3.11, 8.32], [7.42, 9.961, 9.339], [2.771, 5.593, 1.587], [9.277, 1.782, 2.378], [0.305, 3.353, 6.322], [5.537, 4.915, 2.271], [10.374, 7.065, 3.557], [9.623, 0.738, 8.311], [3.697, 10.049, 8.521], [3.974, 9.107, 6.359], [7.259, 6.001, 0.638], [2.148, 0.31, 5.138], [4.295, 0.834, 3.534], [7.404, 4.949, 8.454], [0.649, 3.775, 1.407], [3.172, 2.693, 2.591], [8.081, 3.792, 5.781], [6.423, 2.914, 0.824], [2.558, 1.365, 10.051], [1.725, 4.284, 3.973], [2.92, 2.865, 5.314], [1.892, 0.135, 2.583], [0.26, 1.877, 10.112], [0.451, 1.544, 4.014], [7.44, 3.891, 3.463], [10.099, 8.478, 8.484], [0.55, 9.615, 4.358], [4.951, 5.774, 9.891], [1.406, 7.09, 7.696], [4.507, 0.933, 6.74], [6.664, 7.768, 8.95], [4.605, 7.555, 1.455], [8.962, 4.189, 1.092], [5.258, 7.33, 5.434], [5.343, 9.292, 10.369], [8.508, 1.948, 10.136]]}}, "run_times": ["melt and quench on the learned potential PET-MAD-S 1.6 (with VASP's single points, to correct its pressure), 6 runs (100 atoms): 2,994 to 3,228 s each on 4 vCPUs (Intel Xeon).", "r²SCAN+rVV10 relaxation in VASP, 6 runs (100 atoms): 191 to 1,300 s each on 16 vCPUs (AMD EPYC, Intel Xeon).", "r²SCAN response to a field in VASP, 4 runs (100 atoms): 450 to 1,286 s each on 16 vCPUs (AMD EPYC, Intel Xeon).", "r²SCAN+rVV10 force constants in VASP, 4 runs (100 atoms): 385 to 506 s each on 16 vCPUs (AMD EPYC, Intel Xeon).", "r²SCAN+rVV10 elastic constants in VASP, 5 runs (100 atoms): 540 to 715 s each on 16 vCPUs (AMD EPYC, Intel Xeon).", "HSE06 levels in VASP, 4 runs (100 atoms): 69 to 114 s each on 16 vCPUs (AMD EPYC, Intel Xeon).", "r²SCAN optical spectrum in VASP, 4 runs (100 atoms): 310 to 778 s each on 16 vCPUs (AMD EPYC, Intel Xeon).", "r²SCAN+rVV10 elastic constants in VASP, with no result: 636 s on 16 vCPUs (Intel Xeon)."]}